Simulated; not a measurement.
{"formula": "CaCu8In3", "space_group": "R3m", "property": "relaxed structure and formation energy", "method": {"name": "r²SCAN", "program": "dft", "known_error": "On alloys and other crystals with few anions or none in our tests, it missed measured formation enthalpies by 0.05 eV per atom and volumes by 1.5% on average. Its competing phases and elements may have used any of our builds. Put on one zero, their energies agreed within 0.13 meV per atom in nine of ten, but about one magnetic run in fifty ended in another state."}, "notes": ["A learned potential took the relaxation's first steps, and DFT finished it. No distortion of lower symmetry was looked for, except any that an order of spins or orbitals brings, so the crystal may be unstable against one.", "The hull is built from a list of measured and predicted phases of these elements, in the same method. Most of those were relaxed by a learned potential and then loosely by DFT, which in a few left the potential's cell as it was.", "In our tests the cohesive energies of 22 transition metals missed by 0.4 eV per atom on average, and a compound carries its elements' errors in proportion.", "The states at the Fermi level are averaged over about 0.1 eV.", "A label such as Cu1 counts that element's sites, in the structure's order.", "The formation energy is relative to fcc Ca, fcc Cu and tetragonal In.", "Our list of phases has no other structure of this formula, so none was compared."], "structure": {"cell": {"a": 5.029, "c": 24.807}, "sites": [["Ca", "3a", 0, 0, 0], ["Cu", "3a", 0, 0, 0.1871], ["Cu", "3a", 0, 0, 0.6878], ["Cu", "9b", 0.1654, 0.8346, 0.7722], ["Cu", "9b", 0.1676, 0.8324, 0.2688], ["In", "3a", 0, 0, 0.377], ["In", "3a", 0, 0, 0.4995], ["In", "3a", 0, 0, 0.8742]], "relaxed_in": "r²SCAN", "before_relaxation": {"source": "a calculated one from the Alexandria database", "space_group": "R3m", "cell": {"a": 5.087, "c": 25.241}, "sites": [["Ca", "3a", 0, 0, 0], ["Cu", "3a", 0, 0, 0.1874], ["Cu", "3a", 0, 0, 0.6879], ["Cu", "9b", 0.1655, 0.8345, 0.7721], ["Cu", "9b", 0.1674, 0.8326, 0.2693], ["In", "3a", 0, 0, 0.3764], ["In", "3a", 0, 0, 0.4992], ["In", "3a", 0, 0, 0.8751]]}}, "values": {"formation_energy_eV_per_atom": -0.099, "energy_above_hull_meV_per_atom": 60, "cohesive_energy_eV_per_atom": 3.47, "band_gap_eV": 0.0, "states_at_fermi_level_per_eV_per_atom": 0.47, "unenhanced_sommerfeld_coefficient_mJ_per_K2_per_mol_of_atoms": 1.1, "density_g_per_cm3": 8.19, "volume_Å3_per_atom": 15.09, "magnetic_order": "none", "dimensions_of_bonding": 3, "is_polar": true, "nearest_neighbours_Å": {"Cu–Cu": 2.5, "Cu–In": 2.91, "Ca–Cu": 2.95}, "neighbours": {"Ca": "12 Cu (3 at 2.95, 6 at 2.98 and 3 at 3.00 Å) and 4 In (3 at 3.10 and 1 at 3.12 Å)", "Cu1": "6 Cu at 2.50 Å and 6 In at 2.95 Å [icosahedron]", "Cu2": "6 Cu (3 at 2.54 and 3 at 2.57 Å), 3 Ca at 2.95 Å and 3 In at 2.96 Å [icosahedron]", "Cu3": "6 Cu (3 at 2.50, 2 at 2.53 and 1 at 2.54 Å), 5 In (1 at 2.91, 2 at 2.93 and 2 at 2.95 Å) and 1 Ca at 3.00 Å [icosahedron]", "Cu4": "6 Cu (3 at 2.50, 2 at 2.53 and 1 at 2.57 Å), 4 In (1 at 2.93, 2 at 2.94 and 1 at 3.06 Å) and 2 Ca at 2.98 Å [icosahedron]", "In1": "12 Cu (6 at 2.95, 3 at 2.96 and 3 at 3.06 Å), 1 In at 3.04 Å and 3 Ca at 3.10 Å", "In2": "12 Cu (9 at 2.93 and 3 at 2.95 Å) and 4 In (1 at 3.04 and 3 at 3.08 Å)", "In3": "12 Cu (3 at 2.91, 6 at 2.94 and 3 at 2.95 Å), 3 In at 3.08 Å and 1 Ca at 3.12 Å"}, "lowest_mixture_of_other_formulas": [{"formula": "Cu", "share_of_atoms": 0.472}, {"formula": "Cu7In3", "space_group": "P-1", "share_of_atoms": 0.278, "formation_energy_eV_per_atom": -0.038, "structure_is_from": "the Materials Project"}, {"formula": "CaIn2", "space_group": "P6_3/mmc", "share_of_atoms": 0.25, "formation_energy_eV_per_atom": -0.594, "structure_is_from": "the Materials Project"}], "energy_above_that_mixture_meV_per_atom": 60}, "notes_on_the_results": {"notes": ["The relaxed crystal is itself among the listed phases, one from Alexandria.", "No lower state came from starting with parallel spins."]}, "run_times": {"relaxation_and_ground_state": ["The learned potential PET-MAD, first guess at the structure, which DFT may not use (12 atoms): 12 s on 4 vCPUs (Intel Xeon).", "r²SCAN single point, 5 runs (12 atoms): from 13 s (64 k-points, spin-polarised) to 32 s (500 k-points) on 4 vCPUs (AMD EPYC), summing to 1.8 min.", "r²SCAN relaxation, 2 runs (12 atoms, 4 steps): 12 s (256 k-points) and 16 s (500 k-points) on 16 vCPUs (AMD EPYC).", "r²SCAN single point with band energies (12 atoms, 256 k-points, bands at 150 k-points): 20 s on 16 vCPUs (AMD EPYC).", "Together these used 21 vCPU-minutes."]}}